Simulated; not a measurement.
{"formula": "SrAg4Br8", "space_group": "R-3m", "property": "magnetic ground state among collinear orders", "method": {"name": "r²SCAN+rVV10", "program": "dft", "known_error": "On oxides and halides that come out as metals without a U in our tests, it told rightly whether a magnet has a net moment or is an antiferromagnet in 25 of 44, and gave moments to 32 of 38 that have no magnetic order. Its competing phases and elements may have used any of our builds. Put on one zero, their energies agreed within 0.13 meV per atom in nine of ten, but about one magnetic run in fifty ended in another state."}, "notes": ["The moments are spins alone, and a site's is that within a sphere whose radius is about 0.4 of its atom's shortest bond.", "A label such as Ag1 counts that element's sites, in the structure's order.", "Without a U, r²SCAN+rVV10 can turn an insulating oxide or halide with moments into a metal.", "r²SCAN+rVV10 can give a metal moments that are too large, or that the real one lacks, and can choose the wrong order."], "caution": "Some of these results are doubtful; see the notes after them.", "values": {"magnetic_order": "ferromagnetic", "kind_of_order_is_decided_in_this_method": true, "net_moment_μB_per_formula_unit": 1.95, "magnetisation_T": 0.059, "site_moments_μB": {"Ag1": 0.05, "Ag2": 0.21, "Br1": 0.27, "Br2": 0.09}, "spin_polarisation_at_fermi_level_percent": -82, "list_of_orders": [{"order": "parallel spins", "energy_meV_per_magnetic_atom": 0}, {"order": "spins opposed in none of the Ag2–Ag2 pairs at 4.01 Å and all at 7.35 Å", "energy_meV_per_magnetic_atom": 5.4}, {"order": "spins opposed in 2/3 of the Ag2–Ag2 pairs at 4.01 Å and 2/3 at 7.35 Å", "energy_meV_per_magnetic_atom": 8.6}, {"order": "spins opposed in 2/3 of the Ag2–Ag2 pairs at 4.01 Å and 1/3 at 7.35 Å (0.2 μB on only 2/3 of the Ag)", "energy_meV_per_magnetic_atom": 10.5}]}, "structure": {"cell": {"a": 8.012, "c": 20.917}, "sites": [["Ag", "3a", 0, 0, 0], ["Ag", "9e", 0.5, 0, 0], ["Sr", "3b", 0, 0, 0.5], ["Br", "6c", 0, 0, 0.2671], ["Br", "18h", 0.1628, 0.8372, 0.0784]], "relaxed_in": "r²SCAN+rVV10", "starting_structure": "a calculated one from the Alexandria database"}, "ground_state": {"method": "r²SCAN+rVV10", "program": "dft", "energy_above_hull_meV_per_atom": 79}, "notes_on_the_results": {"notes": ["By their coarse meshes of k-points, the list's energies can be several meV off.", "The polarisation is averaged over about 0.1 eV, and is negative since it favours the minority spin.", "This is the lowest state found from eight collinear starts. The list's distances and energies, per magnetic atom, are from rougher runs with fewer k-points, on the structure relaxed from parallel spins. With the full k-points, and relaxed only where that promised a gain, the best other state lies 5.8 meV per magnetic atom higher. The list leaves out the state without moments, which lies at +16.0. The atoms that count as magnetic here are 3/4 of the Ag.", "The majority spin has a gap of 3.41 eV, with the Fermi level within 0.05 eV of its lower edge."]}}